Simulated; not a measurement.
{"series": "On fluorinated β-Ga₂O₃(010), with 11.6 F per nm², a reagent hands one acac to one Ga atom, and leaves with one of the surface's halogen atoms", "what_changes": "the reagent", "about": "These values are gathered from the members' own records, and the series may have further members that aren't given here. A pair of members is compared in the methods that have both. The methods disagree on it if two put it in opposite orders, each by more than any stated margin, and it's otherwise too close to tell if one is within that margin. Signs are counted likewise. A percentage is null where the mean size is within the margin. Agreement between methods doesn't show that they're right.", "quantities": [{"quantity": "the adsorption energy, in eV", "methods_and_checks": ["A model of a step in thermal atomic layer etching. Materials and reagents are varied systematically, so this pair needn't be a known or workable etch. A star marks what is bound to the surface. Each gas is the one written molecule, though some would condense or form dimers, as those of Al and Ga do strongly. Plane-wave PAW DFT on slabs in the DFT code, with no zero-point terms. A learned potential proposed the structures, r²SCAN+rVV10 converged them, and any other method is a single point on those. This sort missed our check against the temperatures at which chlorosilanes begin to exchange Cl for F on fluoride powders, which tests only an order. Over 14 cases, the path's highest point over the free reagent in r²SCAN+rVV10 put 16 of 22 like pairs (73%) in the measured order, where the mark was 75% and chance gives 50%. No other reagent or sort of surface was tested. Si(CH₃)₄, which doesn't react, lay above SiCl₄ on 5 of the 5 fluorides that have both values, where the mark was 5 of 6. No single step's measured barrier was found. RPBE has no dispersion term, so can put a state that dispersion binds, as it does a large adsorbed molecule, far too high. The methods' agreement is therefore also counted without it. A search with twice the effort and another seed led DFT to a highest saddle or a product over 0.1 eV lower in 8 of 28 repeated cases (by up to 1.19 eV), and to another sort of outcome in 3. On bare oxides alone, it found a lower one in 4 of 7. "], "members": [{"member": "Hacac", "note": "F* + Hacac → acac* + HF. acac is acetylacetonate. It's on the prepared surface, which can rebuild to a lower form. Its own record lists a doubt.", "r²SCAN+rVV10": -2.06, "HSE06-D3(BJ)": -1.88, "rev-vdW-DF2": -1.69, "RPBE": -0.44, "ωB97M-V": -2.05}, {"member": "Zn(acac)₂", "note": "F* + Zn(acac)₂ → acac* + ZnF(acac). acac is acetylacetonate. The gas is bound as an adduct, by its Zn to the surface's F. It's on the prepared surface, which can rebuild to a lower form.", "r²SCAN+rVV10": -2.46, "HSE06-D3(BJ)": -2.28, "rev-vdW-DF2": -1.87, "RPBE": -0.02, "ωB97M-V": -2.43}], "agreement": {"margin": 0.03, "all methods but RPBE": {"on_each_member's_sign": {"agree": 2, "disagree": 0}, "on_each_pair's_order": {"agree": 1, "disagree": 0}}, "all methods": {"on_each_member's_sign": {"agree": 1, "disagree": 0, "too_close_to_tell": 1}, "on_each_pair's_order": {"agree": 0, "disagree": 1}}, "HSE06-D3(BJ) against r²SCAN+rVV10": {"on_each_member's_sign": {"agree": 2, "disagree": 0}, "on_each_pair's_order": {"agree": 1, "disagree": 0}, "mean_difference": 0.18, "mean_absolute_difference_as_percent_of_the_mean_size": 8.0, "mean_absolute_difference_in_changes_between_members_as_percent_of_their_mean_size": 0.0}, "rev-vdW-DF2 against r²SCAN+rVV10": {"on_each_member's_sign": {"agree": 2, "disagree": 0}, "on_each_pair's_order": {"agree": 1, "disagree": 0}, "mean_difference": 0.48, "mean_absolute_difference_as_percent_of_the_mean_size": 21.2, "mean_absolute_difference_in_changes_between_members_as_percent_of_their_mean_size": 55.0}, "ωB97M-V against r²SCAN+rVV10": {"on_each_member's_sign": {"agree": 2, "disagree": 0}, "on_each_pair's_order": {"agree": 1, "disagree": 0}, "mean_difference": 0.02, "mean_absolute_difference_as_percent_of_the_mean_size": 0.9, "mean_absolute_difference_in_changes_between_members_as_percent_of_their_mean_size": 5.0}, "RPBE against r²SCAN+rVV10": {"on_each_member's_sign": {"agree": 1, "disagree": 0, "too_close_to_tell": 1}, "on_each_pair's_order": {"agree": 0, "disagree": 1}, "mean_difference": 2.03, "mean_absolute_difference_as_percent_of_the_mean_size": 89.8, "mean_absolute_difference_in_changes_between_members_as_percent_of_their_mean_size": 205.0}}}, {"quantity": "the reaction energy, in eV", "methods_and_checks": ["A model of a step in thermal atomic layer etching. Materials and reagents are varied systematically, so this pair needn't be a known or workable etch. A star marks what is bound to the surface. Each gas is the one written molecule, though some would condense or form dimers, as those of Al and Ga do strongly. Plane-wave PAW DFT on slabs in the DFT code, with no zero-point terms. A learned potential proposed the structures, r²SCAN+rVV10 converged them, and any other method is a single point on those. This sort missed our check against the temperatures at which chlorosilanes begin to exchange Cl for F on fluoride powders, which tests only an order. Over 14 cases, the path's highest point over the free reagent in r²SCAN+rVV10 put 16 of 22 like pairs (73%) in the measured order, where the mark was 75% and chance gives 50%. No other reagent or sort of surface was tested. Si(CH₃)₄, which doesn't react, lay above SiCl₄ on 5 of the 5 fluorides that have both values, where the mark was 5 of 6. No single step's measured barrier was found. RPBE has no dispersion term, so can put a state that dispersion binds, as it does a large adsorbed molecule, far too high. The methods' agreement is therefore also counted without it. A search with twice the effort and another seed led DFT to a highest saddle or a product over 0.1 eV lower in 8 of 28 repeated cases (by up to 1.19 eV), and to another sort of outcome in 3. On bare oxides alone, it found a lower one in 4 of 7. "], "members": [{"member": "Hacac", "note": "F* + Hacac → acac* + HF. acac is acetylacetonate. It's on the prepared surface, which can rebuild to a lower form. The surface after is in the lowest form that was found with the ligand on that atom, and not the path's own. Its own record lists a doubt. ", "r²SCAN+rVV10": -1.06, "rev-vdW-DF2": -0.87, "RPBE": -0.1, "HSE06-D3(BJ)": -1.08, "ωB97M-V": -1.12}, {"member": "Sn(acac)₂", "note": "F* + Sn(acac)₂ → acac* + SnF(acac). acac is acetylacetonate. It's on the prepared surface, which can rebuild to a lower form. The surface after is in the lowest form that was found with the ligand on that atom, and not the path's own. Its own record lists a doubt. ", "r²SCAN+rVV10": -1.29, "rev-vdW-DF2": -1.13, "RPBE": -0.67, "HSE06-D3(BJ)": -1.31, "ωB97M-V": -1.27}, {"member": "Zn(acac)₂", "note": "F* + Zn(acac)₂ → acac* + ZnF(acac). acac is acetylacetonate. It's on the prepared surface, which can rebuild to a lower form. The surface after is in the lowest form that was found with the ligand on that atom, and not the path's own. ", "r²SCAN+rVV10": -0.5, "rev-vdW-DF2": -0.46, "RPBE": 0.15, "HSE06-D3(BJ)": -0.54, "ωB97M-V": -0.54}], "agreement": {"margin": 0.03, "all methods but RPBE": {"on_each_member's_sign": {"agree": 3, "disagree": 0}, "on_each_pair's_order": {"agree": 3, "disagree": 0}}, "all methods": {"on_each_member's_sign": {"agree": 2, "disagree": 1}, "on_each_pair's_order": {"agree": 3, "disagree": 0}}, "rev-vdW-DF2 against r²SCAN+rVV10": {"on_each_member's_sign": {"agree": 3, "disagree": 0}, "on_each_pair's_order": {"agree": 3, "disagree": 0}, "mean_difference": 0.13, "mean_absolute_difference_as_percent_of_the_mean_size": 13.7, "mean_absolute_difference_in_changes_between_members_as_percent_of_their_mean_size": 19.0}, "HSE06-D3(BJ) against r²SCAN+rVV10": {"on_each_member's_sign": {"agree": 3, "disagree": 0}, "on_each_pair's_order": {"agree": 3, "disagree": 0}, "mean_difference": -0.0267, "mean_absolute_difference_as_percent_of_the_mean_size": 2.8, "mean_absolute_difference_in_changes_between_members_as_percent_of_their_mean_size": 2.5}, "ωB97M-V against r²SCAN+rVV10": {"on_each_member's_sign": {"agree": 3, "disagree": 0}, "on_each_pair's_order": {"agree": 3, "disagree": 0}, "mean_difference": -0.0267, "mean_absolute_difference_as_percent_of_the_mean_size": 4.2, "mean_absolute_difference_in_changes_between_members_as_percent_of_their_mean_size": 10.1}, "RPBE against r²SCAN+rVV10": {"on_each_member's_sign": {"agree": 2, "disagree": 1}, "on_each_pair's_order": {"agree": 3, "disagree": 0}, "mean_difference": 0.743, "mean_absolute_difference_as_percent_of_the_mean_size": 78.2, "mean_absolute_difference_in_changes_between_members_as_percent_of_their_mean_size": 43.0}}}]}